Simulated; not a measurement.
{"formula": "K2SbF5", "space_group": "Cmcm", "property": "electric field gradients and quadrupole couplings", "method": {"name": "r²SCAN", "program": "dft", "known_error": "In our tests on 74 crystals, 83 quadrupole couplings of various elements lay typically 10% from the measured ones, and within 25% four times in five, though small ones can be far off."}, "notes": ["The gradients are for atoms at rest. Vzz is the tensor's principal value of largest size. A coupling is the size of eQVzz/h, for the isotope's tabulated quadrupole moment Q (Stone, IAEA, INDC(NDS)-0833, 2021). A site's number counts its element's sites in the structure's order.", "Spin–orbit coupling is left out, which can move the gradients at and beside Sb. In our tests it moved some heavy elements' by next to nothing, and Bi's in Bi₂Se₃ by over half.", "The remaining notes are on the crystal's structure and ground state.", "The gap of a halide in r²SCAN is typically 25 to 35% too narrow, by our tests."], "structure": {"cell": {"a": 6.225, "b": 13.275, "c": 6.55}, "sites": [["K", "4c", 0, 0.0612, 0.25], ["K", "4c", 0, 0.7441, 0.25], ["Sb", "4c", 0, 0.411, 0.25], ["F", "4c", 0, 0.2635, 0.25], ["F", "16h", 0.238, 0.381, 0.0337]], "relaxed_in": "r²SCAN", "starting_structure": "a measured one from the Crystallography Open Database"}, "values": {"sites": {"K1": {"Vzz_1e21_V_per_m2": 1.35, "asymmetry": 0.74, "isotope": "39K", "quadrupole_coupling_size_MHz": 1.97, "highest_NQR_line_MHz": 1.07}, "K2": {"Vzz_1e21_V_per_m2": 0.39, "asymmetry": 0.06, "isotope": "39K", "quadrupole_coupling_size_MHz": 0.568, "highest_NQR_line_MHz": 0.284}, "Sb": {"Vzz_1e21_V_per_m2": -31.5, "asymmetry": 0.08, "Vzz_axis": "along b (towards a neighbouring F)", "isotope": "121Sb", "quadrupole_coupling_size_MHz": 414, "highest_NQR_line_MHz": 124}, "F1": {"Vzz_1e21_V_per_m2": 13.1, "asymmetry": 0.01}, "F2": {"Vzz_1e21_V_per_m2": 7.5, "asymmetry": 0.31}}}, "ground_state": {"method": "r²SCAN", "program": "dft", "energy_above_hull_meV_per_atom": 0, "magnetic_order": "none"}, "notes_on_the_results": {"notes": ["By Löwdin's projections, Sb's p orbital along the axis of Vzz holds 0.73 electrons, and the two across it 0.46 each on average. These counts move charge from anions to cations, so they compare only between sites with like neighbours, and to about 0.03 electron. In our tests such counts followed large changes of a gradient, but not always those of about 10%."]}, "run_times": {"this_property": ["r²SCAN single point with electric field gradients (16 atoms, 144 k-points): 22 s on 4 vCPUs (AMD EPYC).", "r²SCAN single point (16 atoms, 144 k-points): 22 s on 4 vCPUs (AMD EPYC).", "Together these used 2.9 vCPU-minutes."]}}